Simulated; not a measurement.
{"formula": "Nd4N2Te3", "space_group": "Pnma", "property": "phonon spectrum", "method": {"name": "harmonic phonons by finite displacements in r²SCAN+rVV10", "program": "Our DFT code for the forces and phonopy 4.13 for the interpolation, with our own scripts for the force constants and sums", "known_error": "In our tests of r²SCAN on insulators without moments, the highest optical frequency at Γ, without any longitudinal shift, was typically 1.3% from the measured one (91 crystals) and the entropy at 298 K 1.2% (62), with nine in ten within about 6 and 4%, but one soft polar mode was 30% too low."}, "notes": ["The force constants are from frozen waves at 8 distinct wavevectors, on a superlattice that is at least 14 Å across.", "The LO–TO splitting is from Born charges and ε∞ found by perturbation theory in our DFT code with r²SCAN.", "The sums over the modes are given whether or not the crystal survives to each temperature, and leave out anharmonicity and thermal expansion.", "The sums also lack the part of the 4f electrons that are held in the core.", "An instability between the calculated wavevectors could be missed, as could a weak one to a uniform strain.", "The Debye temperature is that of a Debye spectrum with the same mean frequency, and can lie far from the usual one, which rests on the sound waves.", "The dispersion's lines are in the reciprocal axes of the conventional cell, and run from Γ up to the wave that doubles the primitive cell. A point with * is interpolated, which is least sure for the lowest branches, and can make a real mode imaginary. At ζ = 0 the longitudinal modes have their shift for that direction. Only the lowest and the highest modes are listed, and … stands for the rest.", "Wavevectors q are in the reciprocal axes of the conventional cell.", "Our tests of these vibrations against measurement had no crystal with a partly filled 4f shell in the core.", "The values leave out spin–orbit coupling.", "The remaining notes are on the crystal's structure and ground state.", "Nd is calculated as trivalent, with its 4f electrons held in the core, so their moment and levels are left out. Its PAW file is pslibrary's, regenerated with an added f projector that was set by agreement with VASP.", "Without spin–orbit coupling, a narrow gap in r²SCAN+rVV10 of a compound of Sb, Te, Hg or Tl can be too wide as well as too narrow.", "The ground state's values with spin–orbit coupling are our DFT code's without it, plus the changes that VASP finds in r²SCAN, since our DFT code can't add it with our PAW files that hold 4f electrons in the core."], "caution": "The crystal's structure or ground state is in some doubt; see the notes after the results.", "values": {"has_imaginary_modes": false, "highest_frequency_cm-1": 622, "optical_frequencies_at_gamma_cm-1": [35, 38, 43, 48, 51, 52, 55, 57, 57, 57, 61, 65, 66, 66, 71, 73, 74, 76, 78, 80, 81, 82, 83, 85, 86, 86, 88, 88, 90, 93, 94, 94, 94, 95, 97, 98, 98, 99, 102, 103, 103, 103, 104, 106, 106, 108, 109, 110, 111, 111, 114, 115, 116, 116, 118, 120, 122, 124, 125, 125, 128, 133, 134, 136, 142, 142, 143, 143, 146, 161, 161, 162, 163, 173, 174, 189, 189, 192, 201, 206, 213, 365, 368, 375, 376, 380, 381, 404, 405, 408, 408, 453, 460, 463, 464, 468, 469, 474, 493, 553, 561, 569, 592, 618, 619], "frequencies_at_zone_boundary_cm-1": {"q = (0, 1/2, 0)": [23, 23, 25, 25, 45, 45, 52, 52, 59, 59, 62, 62, 65, 65, 67, 67, 70, 70, 70, 70, 74, 74, 78, 78, 79, 79, 81, 81, 88, 88, 90, 90, 92, 92, 94, 94, 97, 97, 98, 98, 100, 100, 101, 101, 104, 104, 109, 109, 110, 110, 110, 110, 115, 115, 118, 118, 118, 118, 124, 124, 124, 124, 129, 129, 131, 131, 135, 135, 140, 140, 150, 150, 151, 151, 163, 163, 182, 182, 184, 184, 200, 200, 206, 206, 377, 377, 378, 378, 386, 386, 387, 387, 436, 436, 451, 451, 461, 461, 476, 476, 497, 497, 550, 550, 606, 606, 606, 606], "q = (0, 0, 1/2)": [23, 23, 28, 28, 41, 41, 51, 51, 53, 53, 57, 57, 63, 63, 63, 63, 67, 67, 71, 71, 76, 76, 80, 80, 83, 83, 84, 84, 87, 87, 91, 91, 94, 94, 95, 95, 95, 95, 101, 101, 102, 102, 102, 102, 105, 105, 106, 106, 109, 109, 110, 110, 110, 110, 117, 117, 117, 117, 122, 122, 129, 129, 130, 130, 134, 134, 135, 135, 140, 140, 148, 148, 159, 159, 170, 170, 170, 170, 189, 189, 197, 197, 210, 210, 366, 366, 375, 375, 381, 381, 404, 404, 408, 408, 461, 461, 466, 466, 472, 472, 503, 503, 557, 557, 583, 583, 619, 619], "q = (1/2, 0, 1/2)": [29, 29, 43, 43, 47, 47, 52, 52, 59, 59, 62, 62, 64, 64, 69, 69, 71, 71, 71, 71, 75, 75, 79, 79, 80, 80, 87, 87, 88, 88, 89, 89, 91, 91, 91, 91, 96, 96, 99, 99, 101, 101, 102, 102, 106, 106, 106, 106, 112, 112, 112, 112, 114, 114, 115, 115, 119, 119, 119, 119, 120, 120, 124, 124, 131, 131, 143, 143, 143, 143, 151, 151, 153, 153, 165, 165, 172, 172, 188, 188, 197, 197, 209, 209, 367, 367, 375, 375, 380, 380, 405, 405, 417, 417, 455, 455, 466, 466, 474, 474, 512, 512, 550, 550, 575, 575, 622, 622], "q = (1/2, 0, 0)": [31, 31, 42, 42, 43, 43, 54, 54, 56, 56, 61, 61, 65, 65, 65, 65, 69, 69, 74, 74, 76, 76, 79, 79, 80, 80, 85, 85, 87, 87, 89, 89, 92, 92, 94, 94, 97, 97, 100, 100, 100, 100, 102, 102, 102, 102, 106, 106, 110, 110, 110, 110, 114, 114, 116, 116, 119, 119, 119, 119, 121, 121, 125, 125, 137, 137, 140, 140, 146, 146, 152, 152, 154, 154, 163, 163, 170, 170, 188, 188, 197, 197, 209, 209, 368, 368, 375, 375, 380, 380, 405, 405, 417, 417, 459, 459, 465, 465, 472, 472, 505, 505, 550, 550, 574, 574, 622, 622], "q = (0, 1/2, 1/2)": [34, 34, 35, 35, 39, 39, 44, 44, 62, 62, 64, 64, 64, 64, 65, 65, 72, 72, 73, 73, 76, 76, 80, 80, 82, 82, 83, 83, 84, 84, 87, 87, 91, 91, 92, 92, 94, 94, 94, 94, 102, 102, 105, 105, 106, 106, 107, 107, 109, 109, 111, 111, 111, 111, 116, 116, 120, 120, 121, 121, 124, 124, 127, 127, 135, 135, 137, 137, 143, 143, 147, 147, 154, 154, 162, 162, 181, 181, 187, 187, 202, 202, 204, 204, 377, 377, 377, 377, 385, 385, 387, 387, 437, 437, 453, 453, 466, 466, 474, 474, 500, 500, 539, 539, 603, 603, 609, 609], "q = (1/2, 1/2, 0)": [43, 43, 43, 43, 54, 54, 54, 54, 59, 59, 59, 59, 65, 65, 65, 65, 71, 71, 71, 71, 75, 75, 75, 75, 85, 85, 85, 85, 86, 86, 86, 86, 93, 93, 93, 93, 95, 95, 95, 95, 102, 102, 102, 102, 106, 106, 106, 106, 110, 110, 110, 110, 115, 115, 115, 115, 117, 117, 117, 117, 128, 128, 128, 128, 138, 138, 138, 138, 146, 146, 146, 146, 155, 155, 155, 155, 183, 183, 183, 183, 202, 202, 202, 202, 377, 377, 377, 377, 387, 387, 387, 387, 440, 440, 440, 440, 481, 481, 481, 481, 508, 508, 508, 508, 606, 606, 606, 606], "q = (1/2, 1/2, 1/2)": [43, 43, 43, 43, 55, 55, 55, 55, 61, 61, 61, 61, 65, 65, 65, 65, 73, 73, 73, 73, 78, 78, 78, 78, 80, 80, 80, 80, 85, 85, 85, 85, 91, 91, 91, 91, 97, 97, 97, 97, 99, 99, 99, 99, 107, 107, 107, 107, 110, 110, 110, 110, 116, 116, 116, 116, 119, 119, 119, 119, 125, 125, 125, 125, 139, 139, 139, 139, 145, 145, 145, 145, 154, 154, 154, 154, 183, 183, 183, 183, 203, 203, 203, 203, 377, 377, 377, 377, 386, 386, 386, 386, 441, 441, 441, 441, 481, 481, 481, 481, 510, 510, 510, 510, 606, 606, 606, 606]}, "dispersion_cm-1": {"(ζ, 0, 0)": {"ζ = 0": [0, 0, 0, 35, 38, 43, 48, 51, 52, 55, 57, 57, 57, 61, 65, 66, 66, 71, "…", 561, 569, 592, 618, 619], "ζ = 1/4*": [17, 22, 36, 40, 42, 47, 48, 53, 53, 56, 58, 60, 61, 62, 63, "…", 556, 569, 585, 620, 621], "ζ = 1/2": [31, 31, 42, 42, 43, 43, 54, 54, 56, 56, 61, 61, 65, 65, 65, 65, 69, 69, 74, 74, 76, 76, 79, 79, 80, 80, 85, 85, 87, 87, "…", 472, 472, 505, 505, 550, 550, 574, 574, 622, 622]}, "(0, ζ, 0)": {"ζ = 0": [0, 0, 0, 35, 43, 44, 48, 51, 52, 55, 57, 57, 57, 61, 66, 66, 66, 71, "…", 561, 569, 592, 618, 619], "ζ = 1/4*": [12, 12, 26, 36, 38, 43, 48, 51, 54, 56, 60, 61, 61, 62, 67, 68, "…", 559, 588, 596, 615, 616], "ζ = 1/2": [24, 24, 25, 25, 45, 45, 52, 52, 59, 59, 62, 62, 65, 65, 67, 67, 70, 70, 70, 70, 74, 74, 78, 78, 79, 79, 81, 81, 88, 88, "…", 476, 476, 497, 497, 551, 551, 605, 605, 606, 606]}, "(0, 0, ζ)": {"ζ = 0": [0, 0, 0, 35, 38, 43, 48, 51, 52, 55, 57, 57, 57, 61, 65, 66, 66, 71, "…", 561, 572, 592, 618, 619], "ζ = 1/4*": [13, 14, 28, 32, 38, 39, 45, 50, 54, 55, 56, 58, 61, 62, 65, "…", 560, 575, 590, 618, 619], "ζ = 1/2": [23, 23, 28, 28, 41, 41, 51, 51, 53, 53, 57, 57, 63, 63, 63, 63, 67, 67, 71, 71, 76, 76, 80, 80, 83, 83, 84, 84, 87, 87, "…", 472, 472, 503, 503, 557, 557, 583, 583, 619, 619]}}, "density_of_states": {"bin_width_cm-1": 40, "percent_of_modes": [3, 19, 32, 15, 6, 3, 0, 0, 0, 6, 3, 5, 3, 2, 1, 2]}, "mean_frequency_cm-1": 186, "mean_frequency_by_element_cm-1": {"Nd": 119, "N": 455, "Te": 95}, "debye_temperature_of_the_mean_frequency_K": 356, "widest_gap_cm-1": 152, "branch_groups": [{"branches": 84, "range_cm-1": [0, 213], "kinetic_energy_percent": {"Nd": 56, "Te": 43}}, {"branches": 20, "range_cm-1": [365, 561], "kinetic_energy_percent": {"N": 96}}, {"branches": 4, "range_cm-1": [569, 622], "kinetic_energy_percent": {"N": 99}}], "zero_point_energy_meV_per_atom": 34.6, "vibrational_free_energy_meV_per_atom": {"50 K": 34, "100 K": 28, "200 K": 5, "298 K": -28, "600 K": -171, "1000 K": -419}, "vibrational_entropy_J_per_K_mol_atoms": {"50 K": 5.8, "100 K": 15.0, "200 K": 27.9, "298 K": 36.6, "600 K": 53.1, "1000 K": 65.6}, "isochoric_heat_capacity_J_per_K_mol_atoms": {"50 K": 10.0, "100 K": 16.2, "200 K": 20.8, "298 K": 22.6, "600 K": 24.3, "1000 K": 24.7}, "isochoric_specific_heat_at_298_K_J_per_g_K": 0.206, "mean_on_site_force_constant_N_per_m": {"Nd": 156, "N": 179, "Te": 76}, "rms_displacement_along_one_axis_at_298_K_Å": {"Nd": 0.092, "N": 0.093, "Te": 0.102}, "rms_displacement_along_one_axis_at_0_K_Å": {"Nd": 0.036, "N": 0.056, "Te": 0.04}, "rms_displacement_by_axis_at_298_K_Å": {"Nd": {"a": 0.091, "b": 0.092, "c": 0.091}, "N": {"a": 0.097, "b": 0.085, "c": 0.096}, "Te": {"a": 0.099, "b": 0.109, "c": 0.097}}}, "structure": {"cell": {"a": 7.368, "b": 11.729, "c": 11.341}, "sites": [["Nd", "4c", 0.0916, 0.25, 0.1592], ["Nd", "4c", 0.2281, 0.25, 0.5308], ["Nd", "8d", 0.1462, 0.0496, 0.89], ["N", "8d", 0.0532, 0.622, 0.9674], ["Te", "4c", 0.4158, 0.25, 0.775], ["Te", "8d", 0.0657, 0.5792, 0.6357]], "relaxed_in": "r²SCAN+rVV10", "starting_structure": "a calculated one from the Materials Project"}, "ground_state": {"method": "r²SCAN+rVV10", "program": "our DFT code", "energy_above_hull_meV_per_atom": 0, "magnetic_order_without_4f_moments": "none"}, "notes_on_the_results": {"notes": ["The optical frequencies at Γ are without the shift of the longitudinal modes, which takes none above the highest.", "The zone's boundary is listed only where a wave doubles the cell. The softest mode there has 60% of its kinetic energy on Nd and 37% on Te, and moves the atoms mostly along a.", "The remaining notes are on the crystal's structure and ground state.", "Learned potentials relaxed some other structures of this formula and put them higher, and DFT didn't calculate them, so one may still be lower."]}, "run_times": {"this_property": ["Our DFT code, r²SCAN+rVV10 single point, 132 runs: from 61 s (36 atoms, 64 k-points) to 18 min (72 atoms, 32 k-points) on 16 vCPUs, summing to 12 h.", "Our DFT code, r²SCAN DFPT permittivity and Born charges with their ground state (36 atoms, 24 k-points, 288-point k-mesh for the field's response in a reduced basis): 16 min on 32 vCPUs (Intel Xeon).", "phonopy, phonon spectrum and thermal properties from given force constants (36 atoms): 7 s on 4 vCPUs (AMD EPYC).", "phonopy, phonon density of states from given force constants (36 atoms): 3 s on 4 vCPUs (AMD EPYC).", "phonopy, phonon dispersion from given force constants (36 atoms): 2 s on 4 vCPUs (AMD EPYC).", "Together these used 209 vCPU-hours."]}}